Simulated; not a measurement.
{"material": "amorphous Al₆₈Y₂₇Sr₅ oxide", "family": "amorphous high-κ oxides", "design": {"base": "Al", "second": "Sr", "second_percent": 5, "third": "Y", "third_percent": 27, "fourth": null, "fourth_percent": 0, "nitrogen": 0}, "nominal_atomic_percent": {"Al": 27.47, "O": 59.6, "Sr": 2.02, "Y": 10.91}, "method": "One cell of this glass, which learned potentials quenched from the melt and DFT then relaxed. One cell's values scatter about the glass's. Springs kept the hot anions from pairing. So fast a quench leaves more disorder than a real glass has, and the composition may really crystallise or unmix. VASP then calculated the cells in r²SCAN+rVV10 at one k-point, without spin. A cell counts as relaxed if no force is over 0.15 eV/Å. A learned potential proposes how the ions follow a strain or a field, and directions in which it slides are pinned. That can leave one cell's modulus a fifth too high. The moduli are Voigt's averages, an upper bound. Neighbours are counted within 1.32 times the cation's usual distance to its three nearest anions, and their means are over the cations. The mean bond length averages each kind of bond's median. The formation energy is from the elements' crystals and molecules, whose runs had their own cutoff and k-meshes, with no correction. The electrons' responses are plain r²SCAN's. The spectrum is of independent electrons on a finer mesh, with the empty bands raised by HSE06's shift. Tauc's line is fitted where α is 30,000 to 200,000 per cm, and no gap is given where it ends well below the cells' lowest transitions. The index is at 633 nm, from ε∞ in a finite field, with that spectrum's dispersion.", "check_against_measurements": {"summary": "Against measurements on dense films and bulk glasses of oxides and oxynitrides, this method's mean error, and its root-mean-square error in a change, were: density 1% low and 5% (45 cases); Young's modulus 18% low and 21% (29 cases); index 1% high and 3% (34 cases); dielectric constant κ 3% low and 37% (76 cases); Tauc gap 13% low and 23% (31 cases, and 1 with no value). Over amorphous materials of all sorts, they were 1% high and 2% for 50 bond lengths, and 1% high and 13% for 53 coordination numbers. No formation energy or thermal conductivity was compared.", "properties": {"density": {"bar": "met", "least_change_taken_as_resolved": "12%"}, "Young's modulus": {"bar": "missed, with an error in a change of 21% (23% among films), against a bar of 11% and 64% for predicting no change", "least_change_taken_as_resolved": "26%"}, "refractive index": {"bar": "missed, with an error in a change of 4.1% among films, against a bar of 3.5% and 19% for predicting no change", "least_change_taken_as_resolved": "7%"}, "dielectric constant κ": {"bar": "missed, with an error in a change of 37% (45% among films), against a bar of 15% and 90% for predicting no change", "least_change_taken_as_resolved": "57%"}, "Tauc gap": {"bar": "missed, with an error in a change of 23%, against a bar of 9% and 39% for predicting no change", "least_change_taken_as_resolved": "26%"}, "mean bond length": {"bar": "missed, with an error in a change of 2.7% among films, against a bar of 2% and 22% for predicting no change", "least_change_taken_as_resolved": "4%"}, "mean coordination number": {"bar": "missed, with an error in a change of 13% (15% among films), against a bar of 10% and 69% for predicting no change", "least_change_taken_as_resolved": "17%"}}}, "atoms_in_the_cell": {"Al": 27, "O": 59, "Sr": 2, "Y": 11}, "density_g_per_cm3": 3.906, "youngs_modulus_gpa": 128.252, "mean_coordination": 5.15, "mean_bond_length_angstrom": 2.029, "formation_energy_ev_per_atom": -3.417, "bulk_modulus_gpa": 113.784, "shear_modulus_gpa": 48.871, "failures": [], "structure_from_the_learned_potential": {"cubic_cell_side_angstrom": 10.639, "positions_angstrom": {"Al": [[7.361, 1.141, 1.508], [6.757, 4.052, 7.016], [0.232, 1.663, 0.392], [9.535, 4.828, 6.714], [1.387, 8.97, 10.178], [7.522, 8.234, 0.037], [9.779, 9.454, 5.848], [10.287, 1.422, 3.093], [9.835, 9.832, 1.5], [5.402, 10.399, 2.996], [3.056, 3.81, 0.173], [9.427, 4.169, 1.413], [5.145, 2.695, 5.07], [5.813, 7.202, 4.146], [1.075, 6.503, 1.071], [0.443, 1.791, 6.152], [7.933, 3.247, 3.766], [6.318, 0.202, 9.377], [8.243, 2.611, 9.532], [3.614, 7.74, 5.739], [9.678, 6.347, 9.748], [2.422, 2.391, 3.987], [1.572, 5.26, 5.539], [4.088, 0.09, 5.481], [5.127, 2.832, 2.197], [7.69, 8.968, 3.548], [3.008, 9.46, 8.183]], "O": [[10.123, 5.683, 0.726], [3.73, 9.932, 2.404], [8.966, 1.887, 4.176], [3.11, 9.507, 9.943], [7.434, 10.625, 7.982], [9.957, 2.05, 9.522], [3.489, 1.77, 5.28], [7.66, 2.783, 7.888], [6.935, 3.065, 5.239], [9.205, 0.9, 1.555], [5.356, 1.125, 1.714], [1.683, 8.192, 1.124], [7.576, 7.21, 4.226], [6.211, 9.245, 10.07], [3.11, 7.836, 7.446], [9.476, 8.524, 7.35], [4.632, 6.664, 3.006], [4.478, 6.342, 9.919], [6.194, 5.161, 8.294], [0.392, 8.517, 5.146], [1.038, 6.509, 2.86], [3.197, 3.867, 9.05], [8.269, 3.944, 0.059], [4.807, 3.708, 3.703], [9.241, 8.553, 2.637], [10.595, 2.835, 1.78], [0.523, 10.505, 0.085], [7.009, 2.73, 2.356], [4.772, 1.087, 9.536], [10.529, 5.851, 5.645], [2.036, 4.021, 4.466], [10.313, 3.292, 6.617], [3.092, 2.367, 2.361], [2.242, 5.19, 0.871], [9.972, 0.462, 6.564], [5.595, 0.775, 4.711], [0.47, 10.479, 2.687], [4.707, 3.881, 0.85], [7.932, 5.206, 6.323], [8.996, 9.206, 0.021], [5.01, 3.459, 6.697], [8.845, 4.587, 3.041], [8.275, 9.764, 5.041], [1.88, 2.358, 10.552], [6.774, 7.122, 1.141], [5.192, 7.011, 5.839], [1.207, 9.455, 8.326], [8.068, 6.942, 9.535], [5.841, 8.94, 3.907], [3.27, 9.287, 4.99], [0.547, 7.342, 9.704], [10.037, 5.335, 8.352], [0.909, 1.625, 4.444], [7.366, 1.298, 10.353], [1.904, 5.256, 7.254], [4.025, 10.521, 7.22], [2.556, 6.601, 4.981], [1.675, 1.888, 7.414], [7.124, 10.252, 2.381]], "Sr": [[4.488, 8.03, 0.886], [7.255, 7.428, 7.195]], "Y": [[9.608, 6.598, 3.704], [3.412, 0.697, 0.7], [3.79, 2.062, 7.876], [0.96, 3.588, 8.551], [6.346, 5.399, 10.506], [9.625, 10.295, 8.779], [7.765, 1.068, 6.029], [3.15, 5.232, 2.99], [4.079, 5.665, 8.017], [0.769, 7.395, 7.335], [1.761, 8.811, 3.353]]}}, "structure_relaxed_by_dft": {"cubic_cell_side_angstrom": 10.63, "positions_angstrom": {"Al": [[7.361, 1.154, 1.504], [6.752, 4.045, 7.005], [0.218, 1.654, 0.398], [9.521, 4.814, 6.712], [1.387, 8.966, 10.165], [7.514, 8.225, 0.043], [9.759, 9.431, 5.845], [10.284, 1.434, 3.085], [9.837, 9.834, 1.486], [5.41, 10.406, 2.994], [3.047, 3.807, 0.174], [9.416, 4.174, 1.422], [5.144, 2.688, 5.06], [5.812, 7.194, 4.124], [1.07, 6.509, 1.054], [0.438, 1.779, 6.149], [7.931, 3.252, 3.767], [6.31, 0.201, 9.371], [8.238, 2.611, 9.525], [3.606, 7.725, 5.729], [9.663, 6.335, 9.744], [2.42, 2.385, 3.982], [1.569, 5.238, 5.551], [4.082, 0.087, 5.474], [5.121, 2.837, 2.19], [7.692, 8.962, 3.536], [3.011, 9.448, 8.172]], "O": [[10.111, 5.679, 0.726], [3.732, 9.944, 2.411], [8.959, 1.883, 4.163], [3.109, 9.498, 9.931], [7.416, 10.611, 7.969], [9.946, 2.046, 9.512], [3.485, 1.766, 5.271], [7.656, 2.778, 7.881], [6.933, 3.063, 5.237], [9.207, 0.913, 1.54], [5.364, 1.13, 1.709], [1.686, 8.198, 1.123], [7.575, 7.204, 4.205], [6.205, 9.241, 10.078], [3.114, 7.824, 7.439], [9.461, 8.504, 7.345], [4.6, 6.667, 3.003], [4.479, 6.35, 9.911], [6.185, 5.152, 8.284], [0.378, 8.49, 5.132], [1.039, 6.511, 2.85], [3.193, 3.859, 9.046], [8.268, 3.942, 0.06], [4.807, 3.71, 3.699], [9.258, 8.567, 2.637], [10.59, 2.845, 1.781], [0.514, 10.491, 0.069], [7.009, 2.741, 2.352], [4.767, 1.088, 9.537], [10.523, 5.826, 5.646], [2.03, 4.007, 4.471], [10.292, 3.273, 6.617], [3.097, 2.371, 2.358], [2.233, 5.19, 0.861], [9.968, 0.445, 6.557], [5.587, 0.776, 4.698], [0.493, 10.5, 2.655], [4.704, 3.874, 0.834], [7.919, 5.207, 6.319], [8.981, 9.201, 0.023], [5.014, 3.439, 6.692], [8.847, 4.593, 3.052], [8.256, 9.748, 5.042], [1.87, 2.351, 10.548], [6.77, 7.117, 1.158], [5.19, 7.004, 5.815], [1.207, 9.435, 8.314], [8.054, 6.933, 9.533], [5.841, 8.928, 3.876], [3.254, 9.275, 4.995], [0.545, 7.334, 9.714], [10.03, 5.331, 8.347], [0.907, 1.622, 4.444], [7.358, 1.301, 10.342], [1.903, 5.24, 7.262], [4.036, 10.507, 7.215], [2.547, 6.58, 4.989], [1.675, 1.877, 7.407], [7.137, 10.259, 2.38]], "Sr": [[4.48, 8.027, 0.899], [7.237, 7.425, 7.196]], "Y": [[9.622, 6.609, 3.72], [3.406, 0.693, 0.703], [3.79, 2.061, 7.88], [0.955, 3.571, 8.553], [6.334, 5.392, 10.497], [9.616, 10.285, 8.768], [7.769, 1.068, 6.03], [3.119, 5.234, 2.989], [4.072, 5.658, 8.013], [0.767, 7.379, 7.329], [1.755, 8.81, 3.344]]}}, "run_times": ["melt and quench on the learned potential PET-MAD-S 1.6 (with VASP's single points, to correct its pressure), 6 runs (99 atoms): 3,984 to 11,022 s each on 4 vCPUs (AMD EPYC, Intel Xeon).", "r²SCAN+rVV10 relaxation in VASP, 6 runs (99 atoms): 216 to 707 s each on 16 vCPUs (AMD EPYC, Intel Xeon).", "r²SCAN response to a field in VASP, 4 runs (99 atoms): 1,323 to 1,941 s each on 16 vCPUs (AMD EPYC).", "r²SCAN+rVV10 force constants in VASP, 4 runs (99 atoms): 408 to 639 s each on 16 vCPUs (AMD EPYC, Intel Xeon).", "r²SCAN+rVV10 elastic constants in VASP, 6 runs (99 atoms): 701 to 1,044 s each on 16 vCPUs (AMD EPYC, Intel Xeon).", "HSE06 levels in VASP, 4 runs (99 atoms): 157 to 180 s each on 16 vCPUs (AMD EPYC, Intel Xeon).", "r²SCAN optical spectrum in VASP, 4 runs (99 atoms): 482 to 807 s each on 16 vCPUs (AMD EPYC)."]}